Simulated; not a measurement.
{"formula": "AgMg2InS4", "space_group": "I-42m", "property": "quasiparticle band gap", "method": {"name": "G₀W₀ from r²SCAN with the DFT code's correction for the incomplete basis, without phonons or spin–orbit coupling, but for the values that name the coupling", "program": "The DFT code, with the basis correction from", "known_error": "In our tests on 29 compounds of Ag, G₀W₀ from r²SCAN with the basis correction and the self-energy's diagonal alone missed 16 measured band gaps by 0.2 eV on average (by 7% in the median) and by 0.4 at worst, and was too wide in 4 and too narrow in 12. It lay from 0.27 eV below to 0.70 eV above the 13 measured optical gaps, which excitons can lower, and differed from them by 9% in the median. Spin–orbit coupling was included in those tests."}, "notes": ["For the gap with spin–orbit coupling, each band edge is moved as the coupling moves it in r²SCAN.", "Excitons absorb light below this gap: by some tens of meV in a covalent semiconductor, by up to several tenths of an eV in an oxide, and by 1 to 4 eV where molecular ions or separate groups, such as NO₂⁻ or VO₄³⁻, hold them."], "values": {"band_gap_eV": 3.41, "gap_type": "direct", "valence_top_at": "Γ", "conduction_bottom_at": "Γ", "least_direct_gap_eV": 3.41, "numerical_error_eV": 0.25, "quasiparticle_weight_at_valence_top": 0.77, "quasiparticle_weight_at_conduction_bottom": 0.81, "gap_between_the_same_states_in_r²SCAN_eV": 2.22, "gap_between_the_same_states_with_bare_exchange_eV": 9.2, "band_gap_with_spin_orbit_eV": 3.4, "least_direct_gap_with_spin_orbit_eV": 3.4}, "structure": {"cell": {"a": 5.797, "c": 11.238}, "sites": [["Ag", "2a", 0, 0, 0], ["Mg", "4d", 0, 0.5, 0.25], ["In", "2b", 0, 0, 0.5], ["S", "8i", 0.2429, 0.2429, 0.3698]], "relaxed_in": "r²SCAN", "starting_structure": "a calculated one from the Alexandria database"}, "ground_state": {"method": "r²SCAN", "program": "dft", "energy_above_hull_meV_per_atom": 15, "band_gap_eV": 2.22, "magnetic_order": "none"}, "notes_on_the_results": {"notes": ["On 32 k-points, with the screening and the empty bands cut off at 100 eV, G₀W₀'s gap is an unconverged 3.06 eV between the final edge states. Extrapolating the mesh, from 16 and 32 points, changes that by +0.04 eV. The DFT code's own correction for the incomplete basis, taken from two further runs on that finer mesh, one without it and one with it and with the program's own choice of bands and screening cutoff, changes it by +0.31 eV. The numerical error is about ±0.25 eV, mostly from the basis. The basis's share of that error isn't measured for this crystal, but is taken as 40% of the correction, and at least 0.25 eV.", "The compact d levels of Ag converge very slowly with the basis in GW, so where they form a band edge, the gap rests on the DFT code's correction for that basis, and may be off by a few tenths of an eV.", "Spin–orbit coupling changes r²SCAN's gap by under 0.02 eV.", "As is usual, this G₀W₀ takes only the self-energy's diagonal, and linearises the quasiparticle equation. The weights Z are from the runs without the basis correction.", "The DFT code gives the quasiparticle levels and their correction for the basis, and our own scripts extrapolate them in k-points and interpolate them onto a denser mesh of k-points."]}, "run_times": {"this_property": ["G₀W₀@r²SCAN quasiparticle energies with their ground state, 2 runs (8 atoms, 467 bands, 100 eV screening cutoff): 26 s (16 k-points) and 44 s (32 k-points) on 4 vCPUs (AMD EPYC).", "r²SCAN single point with band energies (8 atoms, 75 k-points, bands at 6 k-points): 8 s on 4 vCPUs (AMD EPYC).", "G₀W₀@r²SCAN quasiparticle energies without the basis correction, with their ground state (8 atoms, 32 k-points, 467 bands, 100 eV screening cutoff): 82 s on 4 vCPUs (Intel Xeon).", "G₀W₀@r²SCAN quasiparticle energies with the basis correction, with their ground state (8 atoms, 32 k-points, 281 bands, 101 eV screening cutoff): 3.4 min on 4 vCPUs (Intel Xeon).", "r²SCAN+SOC single point with band energies (8 atoms, 75 k-points, with a search for the band edges over many further k-points): 17 s on 16 vCPUs (AMD EPYC).", "Together these used 29 vCPU-minutes."]}}